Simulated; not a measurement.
{"formula": "YCuMgSe3", "space_group": "P2_1/m", "property": "electric field gradients and quadrupole couplings", "method": {"name": "r²SCAN", "program": "dft", "known_error": "In our tests on 74 crystals, 83 quadrupole couplings of various elements lay typically 10% from the measured ones, and within 25% four times in five, though small ones can be far off."}, "notes": ["The gradients are for atoms at rest. Vzz is the tensor's principal value of largest size. A coupling is the size of eQVzz/h, for the isotope's tabulated quadrupole moment Q (Stone, IAEA, INDC(NDS)-0833, 2021). A site's number counts its element's sites in the structure's order.", "The remaining notes are on the crystal's structure and ground state.", "r²SCAN puts Cu's and Ag's filled d levels too high, so such a compound's gap is typically 0.6 to 1.1 eV too narrow, and can close."], "caution": "Some of these results are doubtful; see the notes after them.", "structure": {"cell": {"a": 7.86, "b": 3.864, "c": 8.672, "beta": 102.26}, "sites": [["Y", "2e", 0.185, 0.25, 0.2451], ["Cu", "2e", 0.0768, 0.25, 0.5764], ["Mg", "2e", 0.6618, 0.25, 0.1612], ["Se", "2e", 0.0919, 0.25, 0.8615], ["Se", "2e", 0.5824, 0.25, 0.8463], ["Se", "2e", 0.7506, 0.25, 0.4873]], "relaxed_in": "r²SCAN", "starting_structure": "a calculated one from the Alexandria database"}, "values": {"sites": {"Y": {"Vzz_1e21_V_per_m2": -4.3, "asymmetry": 0.92}, "Cu": {"Vzz_1e21_V_per_m2": -0.44, "asymmetry": 0.48, "Vzz_axis": "along b", "isotope": "63Cu", "quadrupole_coupling_size_MHz": 2.34, "highest_NQR_line_MHz": 1.21}, "Mg": {"Vzz_1e21_V_per_m2": -0.47, "asymmetry": 0.08, "isotope": "25Mg", "quadrupole_coupling_size_MHz": 2.26, "highest_NQR_line_MHz": 0.677}, "Se1": {"Vzz_1e21_V_per_m2": 5.48, "asymmetry": 0.07}, "Se2": {"Vzz_1e21_V_per_m2": -5.36, "asymmetry": 0.14}, "Se3": {"Vzz_1e21_V_per_m2": -8.84, "asymmetry": 0.94}}}, "ground_state": {"method": "r²SCAN", "program": "dft", "energy_above_hull_meV_per_atom": 24, "magnetic_order": "none"}, "notes_on_the_results": {"notes": ["By Löwdin's projections, Cu's d orbitals hold 9.81 electrons, and dxy + dx²−y² − (dxz + dyz)/2 − dz² is −0.01, with z along the axis of Vzz. These counts move charge from anions to cations, so they compare only between sites with like neighbours, and to about 0.03 electron. A positive imbalance makes Vzz more positive, but uneven p orbitals, which aren't counted, often outweigh it.", "Where the asymmetry is near 1, Vzz's sign and axis say little."]}, "run_times": {"this_property": ["r²SCAN single point with electric field gradients (12 atoms, 150 k-points): 35 s on 4 vCPUs (AMD EPYC).", "r²SCAN single point (12 atoms, 150 k-points): 40 s on 4 vCPUs (AMD EPYC).", "Together these used 5.0 vCPU-minutes."]}}